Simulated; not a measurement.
{"formula": "BiNbF10", "space_group": "P-1", "property": "refractive index and optical absorption", "method": {"name": "r²SCAN+rVV10 by independent particles, moved to HSE06's gap, without excitons, local fields, phonons or spin–orbit coupling", "program": "dft", "known_error": "In our tests on 54 crystals with direct gaps over 1.2 eV, it missed the refractive index measured below the gap by 3% on average, while Abbe numbers were about a quarter too high, and absorption near the edge was often only half the measured."}, "notes": ["Local fields would lower the index and the absorption most for light polarised perpendicular to its chains. If p, d or f levels of Bi form a band edge, spin–orbit coupling mixes them, which can brighten a weak or forbidden transition, though not one that parity forbids, and can shrink the spread between polarisations.", "The onsets share the error of HSE06's gap. We have no test on such crystals, and in our tests on other compounds of early transition metals HSE06 was usually wider than the measured gap, mostly an edge of absorption, by 0.4 to 1.0 eV.", "The remaining notes are on the crystal's structure and ground state.", "The gap of a halide in r²SCAN+rVV10 is typically 25 to 35% too narrow, by our tests."], "caution": "The crystal's structure or ground state is in some doubt; see the notes after the results.", "values": {"refractive_index_at_long_wavelengths": 1.59, "electronic_permittivity": 2.53, "refractive_index_at_589_nm": 1.61, "refractive_index_at_589_nm_by_polarisation": {"at 23° from b": 1.58, "at 4° from a": 1.61, "at 25° from c": 1.65}, "birefringence_at_long_wavelengths": 0.066, "birefringence_at_589_nm": 0.07, "abbe_number": 39, "onset_of_direct_absorption_at_1_per_μm_eV": 5.02, "onset_above_band_gap_eV": 0.08, "onset_of_direct_absorption_at_10_per_μm_eV": 5.33, "direct_absorption_at_589_nm_per_μm": 0, "efficiency_of_an_ideal_solar_cell_0.5_μm_thick_by_direct_absorption_percent": 0.0}, "structure": {"cell": {"a": 5.659, "b": 7.406, "c": 9.037, "alpha": 85.27, "beta": 71.77, "gamma": 79.63}, "sites": [["Bi", "2i", 0.0192, 0.2823, 0.3259], ["Nb", "2i", 0.3309, 0.1264, 0.7839], ["F", "2i", 0.0265, 0.2774, 0.8301], ["F", "2i", 0.0719, 0.8181, 0.4595], ["F", "2i", 0.136, 0.3265, 0.0988], ["F", "2i", 0.1503, 0.9262, 0.7245], ["F", "2i", 0.2998, 0.5485, 0.6529], ["F", "2i", 0.2164, 0.4535, 0.3689], ["F", "2i", 0.3449, 0.0781, 0.2814], ["F", "2i", 0.2742, 0.9777, 0.9635], ["F", "2i", 0.4215, 0.165, 0.5698], ["F", "2i", 0.5242, 0.2721, 0.8283]], "relaxed_in": "r²SCAN+rVV10", "starting_structure": "a guess, made by putting other elements into another crystal's structure, and relaxing or resizing it with learned potentials"}, "ground_state": {"method": "r²SCAN+rVV10", "program": "dft", "energy_above_hull_meV_per_atom": 10, "magnetic_order": "none"}, "notes_on_the_results": {"notes": ["Every transition is moved up by 1.45 eV, which makes the least direct gap 4.95 eV, as in HSE06. That is also its band gap.", "The transition across r²SCAN+rVV10's least direct gap, at Γ, is weak: its Kane energy 2|p|²/m is 0.13 eV, as a mean over polarisations. The first transition at that point whose mean Kane energy is 1 eV or more lies 2.94 eV higher.", "Some polarisation reaches 1 per μm at 4.96 eV, and at 5.17 eV all of them do, a spread of 0.21 eV. The first polarisation lies at 27° from a and the last at 45° from c, 73° apart.", "Up to 12 eV, the mean ε₂, smoothed, has peaks of 1.3 at 5.7 eV and 4.1 at 8.6 eV.", "The remaining notes are on the crystal's structure and ground state.", "The crystal's relaxation moved far from the starting structure."]}, "run_times": {"this_property": ["HSE06 single point with band energies (24 atoms, 18 k-points, bands at 7 k-points): 42 s on 16 vCPUs (AMD EPYC).", "r²SCAN+rVV10 single point with independent-particle optics, 2 runs (24 atoms, 60 k-points): 29 s (1 k-point for the optics, 49 empty bands) and 4.1 min (85 empty bands) on 16 vCPUs (AMD EPYC).", "Together these used 85 vCPU-minutes."]}}